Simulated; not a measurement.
{"formula": "NiAuZn", "space_group": "P2_1/m", "property": "optical response and colour of a metal", "method": {"name": "r²SCAN", "program": "dft", "known_error": "In our tests on 21 metals, its reflectance near 633 nm missed the measured one by 4 percentage points in the median, but by 19 to 28 in copper, TiN and AuAl₂, and in an earlier test by 38 in VN."}, "notes": ["The spectrum is that of independent particles, without local fields or spin–orbit coupling. The free electrons' damping isn't calculated, but taken as 0.1 eV. The transitions between bands are smeared by 0.1 eV, and their lifetimes, which would smooth peaks and dips, are left out.", "A reflectance is a flat surface's at normal incidence, and the colour is that of its mirror reflection in daylight. They and ε are means over polarisations. The film is free-standing and has that mean ε, and the sunlight is AM1.5G. The sphere is far smaller than the wavelength, and a value for a range is a mean over photon energy.", "r²SCAN puts the filled d bands of Au too high, so any transitions from them begin too low, in a true metal by some tenths of an eV.", "The lowest plasmon is taken as the first energy at which ε₁ rises through zero with an ε₂ under 2, or under 5 if that zero is sharp."], "structure": {"cell": {"a": 3.733, "b": 3.873, "c": 6.03, "beta": 107.82}, "sites": [["Ni", "2e", 0.2479, 0.25, 0.496], ["Au", "2e", 0.9082, 0.25, 0.8208], ["Zn", "2e", 0.6071, 0.25, 0.2115]], "relaxed_in": "r²SCAN", "starting_structure": "a calculated one from the Alexandria database"}, "values": {"unscreened_plasma_energy_of_free_electrons_eV": 5.62, "least_unscreened_plasma_energy_over_polarisations_eV": 5.17, "polarisation_of_plasmon_and_onset": "in the direction in which the crystal conducts best", "lowest_plasmon_eV": null, "interband_onset_eV": null, "reflectance_percent": {"450 nm": 56, "550 nm": 61, "633 nm": 58, "650 nm": 58}, "permittivity_at_633_nm": {"ε1": -2.7, "ε2": 21}, "interband_ε2": {"0.5 eV": 43, "0.75 eV": 41, "1 eV": 36, "1.25 eV": 26, "1.5 eV": 20, "2 eV": 22, "3 eV": 11, "5 eV": 6.9}, "plasmonic_quality_−ε1/ε2_at_633_nm": 0.12, "colour_CIELAB": {"L*": 82, "a*": -2, "b*": 3, "C*": 4}, "sunlight_absorbed_by_an_opaque_piece_percent": 35, "daylight_through_a_10_nm_film_percent": 22, "width_of_hyperbolic_range_eV": 0.0, "absorption_of_a_small_sphere_in_water_um2_per_um3": {"400 to 700 nm": 17, "700 to 1350 nm": 5.1}, "mean_interband_ε2_from_800_to_2500_nm": 33}, "ground_state": {"method": "r²SCAN", "program": "dft", "energy_above_hull_meV_per_atom": 36, "magnetic_order": "none"}, "notes_on_the_results": {"notes": ["The free electrons' plasma energy is 5.62 eV (6.2 perpendicular to the ab plane, 5.4 along b and 5.2 along a). The plasmon is given for light polarised in the direction in which the crystal conducts best. That polarisation's ε₁ first rises through zero at 9.67 eV, but with an ε₂ of 2.5 that is too damped to count as a plasmon. With such a loss a zero counts only if its width is under a fifth of its energy, and this one's width is more than that energy. That polarisation has no plasmon up to 24 eV.", "For light polarised in the direction in which the crystal conducts best, the ε₂ of the transitions between bands is already over 1 at 0.3 eV, the lowest energy that is looked at, so no onset is given.", "At 633 nm, by axis, ε is −7.6 + 16i perpendicular to the ab plane, −1.0 + 24i along a and 0.62 + 24i along b. Depending on the polarisation, the reflectance runs from 56 to 61%, a contrast of 5 points.", "The absorption of a small sphere of it in water has no strong, clear peak between 0.5 and 5 eV, but rises to 70 μm² per μm³ by 5 eV. The sphere's plasmon needs ε₁ near −3.5 and a small ε₂.", "From 1.76 eV to 1.98 eV, ε₁ is negative for one polarisation and positive for another. But to count as hyperbolic it has to be larger in size than ε₂ in both, and no such range is 0.05 eV wide. Within that stretch it comes nearest at 1.88 eV, where ε is −8.5 + 17i perpendicular to the ab plane and 1.7 + 22i along b.", "The remaining notes are on the crystal's structure and ground state.", "The crystal's structure is within 0.1 Å of space group Cmcm."]}, "run_times": {"this_property": ["r²SCAN single point with independent-particle optics (6 atoms, 720 k-points, 360-point k-mesh for the optics, 87 bands, k·p interpolation between the k-points): 2.1 min on 4 vCPUs (AMD EPYC)."]}}